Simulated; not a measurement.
{"material": "amorphous SiO₂/largely crystalline HfO₂ with an oxide layer of 75% Al and 25% La", "family": "dipole layers between amorphous silica and largely crystalline hafnia", "design": {"dopant": "Al", "codopant": "La", "share": 25}, "added_cations_1e14_per_cm2": {"Al": 5.44, "La": 1.81}, "method": "Learned potentials made this structure. NEP89 quenched the two films, and PET-MAD relaxed them, and then, with every mass set to 25 u, melted the middle of the stack at 5000 K, held it at 3200 K for 4.5 ps, cooled it to 1400 K in 9 ps and then to 100 K, and relaxed it. r²SCAN at 500 eV (PAW, Γ point, dipole correction) then relaxed it for up to 12 steps, towards 0.12 eV/Å. Atoms tagged 0 stayed where the potentials put them, and those tagged 2 moved as one body. The undoped stacks' and crystalline oxides' values were calculated beforehand in the DFT code, with the same PAW files. A threshold shift is the vacuum step of a blank, which is the same stack with a layer of HfO₂, less this stack's.", "check_against_measurements": "This method missed its check: for six elements, differences between mean shifts were 0.32 V off, where 0.25 was allowed and predicting no change gives 0.44. That supports a large change's direction, and not its size. The other quantities are unchecked. Measured with Al alone, in other stacks: +40 mV for each 10¹⁴/cm² (Suarez-Segovia et al., IEEE Electron Device Letters), and +0.12 V for 0.56 nm of its oxide (Zheng et al., IEEE Transactions on Electron Devices, 2022).", "limits": "There is no silicon channel, gate metal or fixed charge, and the layer was put at the interface by hand. The potentials have no explicit long-range electrostatics. PET-MAD's energies favour large dipoles more than r²SCAN's do, so it probably exaggerates differences between layers. The slab's free faces can set its gap. The melt's height is fixed by an assumed volume for each oxide, which the added thickness mostly repeats.", "note": "This is one small glass. Its step scatters from glass to glass by 0.6 to 1.2 V, depending on the layer, so only the mean of many is a prediction. A state's shares are as the DFT code divides it among the atoms, and another division would give other shares.", "zero_of_the_shifts": "The blank only adds HfO₂ to HfO₂, which should shift nothing, yet its vacuum step lies 0.26 ± 0.05 V from that of the stack with no layer, for an unknown cause. So the zero of these shifts is unsure by about that much, and those from the blank were mostly more negative than the measured ones. This layer's mean shift is negative from the blank and positive from the stack with no layer, so the calculation doesn't show which way it moves a threshold.", "threshold_shift_of_all_cells_V": {"mean": -0.22, "standard_error": 0.081, "cells": 126, "mean_from_the_stack_with_no_layer": 0.052}, "r2SCAN": {"vacuum_step_hafnia_less_silica_eV": -0.354, "slab_gap_eV": 3.795, "highest_filled_state_shares": {"Si": 0.0, "O": 0.96, "Hf": 0.04, "Al": 0.0, "La": 0.0}, "lowest_empty_state_shares": {"Si": 0.02, "O": 0.37, "Hf": 0.12, "Al": 0.02, "La": 0.47}, "threshold_shift_V": -1.563, "largest_force_left_eV_per_angstrom": 0.086, "dopants": {"Al": {"effective_coordination_number": 4.42, "oxygen_bond_angstrom": 1.815, "share_of_its_oxygens_on_Si": 0.33, "share_of_its_oxygens_on_Hf": 0.67}, "La": {"effective_coordination_number": 4.91, "oxygen_bond_angstrom": 2.401, "share_of_its_oxygens_on_Si": 0.5, "share_of_its_oxygens_on_Hf": 0.7}}, "Si_O_Si_bridges": 41, "oxygens_on_one_Si": 14, "O_O_bonds": 0}, "structure_from_the_learned_potentials": {"cell_angstrom": [10.5, 10.5, 29.0], "elements": "Si Si O O Si O Si O O O O O Si O O O Si O O O O Si O O Si O O O O O Si O O O O O O Si O O Si O O O Si O O O O O O Si O Si O O O Si O Si Si O Si Si Si Si Si O Si O Si O O O O Hf O Hf O O Hf O O Hf Hf Hf O Hf Hf O Hf O O O O O O O O Hf Hf O O O Hf Hf O Hf O O O O O Hf O O Hf Hf O O O Hf O O O O O Hf O O O Hf Hf O O O O Hf Hf Hf O O O O Al Al La O O Al O O O La O O O O O Al O O Al Al", "tags": "11101100101010010100111100111001100011101110011100100000011110100000011022212222111112112111122221212221221222112112221111211121112221221121212111111111111111111111", "positions_angstrom": [[1.79, 9.507, 12.231], [9.891, 5.45, 10.915], [9.736, 6.974, 10.225], [8.092, 8.083, 7.881], [0.206, 2.913, 9.208], [9.028, 8.729, 17.69], [3.524, 4.917, 7.907], [3.116, 3.634, 6.962], [2.906, 6.881, 14.025], [4.098, 6.416, 5.415], [4.135, 3.2, 11.573], [0.769, 2.7, 5.986], [10.227, 1.432, 11.824], [2.774, 8.664, 6.385], [2.64, 6.227, 7.548], [7.615, 1.379, 9.842], [5.498, 5.743, 6.047], [0.198, 4.37, 9.967], [1.29, 6.825, 5.459], [4.812, 10.078, 5.979], [4.837, 8.726, 10.149], [4.34, 4.694, 10.797], [0.095, 5.558, 12.352], [3.808, 0.599, 10.913], [6.309, 0.128, 6.173], [5.06, 5.32, 7.554], [2.907, 9.708, 13.441], [3.942, 5.895, 11.739], [3.411, 4.602, 9.477], [6.863, 2.955, 7.616], [2.055, 2.389, 6.942], [5.193, 2.095, 9.38], [1.032, 8.215, 12.842], [10.346, 6.828, 7.8], [1.585, 2.335, 8.5], [8.13, 5.674, 8.894], [10.405, 2.783, 12.626], [7.392, 0.692, 11.3], [6.061, 1.491, 11.912], [6.619, 6.899, 5.991], [7.019, 1.92, 16.073], [8.731, 0.849, 12.147], [6.819, 7.081, 10.666], [3.594, 10.123, 8.414], [2.75, 7.057, 6.154], [8.363, 4.937, 11.267], [5.906, 4.669, 10.316], [7.362, 6.804, 18.687], [6.418, 1.572, 5.414], [9.166, 7.465, 5.559], [7.217, 2.029, 17.673], [3.431, 10.082, 6.808], [10.021, 4.987, 6.049], [7.791, 7.989, 6.274], [2.642, 0.963, 6.444], [6.151, 4.342, 5.44], [6.517, 0.387, 7.758], [5.998, 8.351, 11.204], [2.298, 9.157, 10.712], [3.61, 9.758, 9.984], [4.793, 1.859, 10.917], [9.66, 3.036, 7.969], [7.239, 5.562, 10.274], [9.029, 7.041, 8.72], [10.364, 6.546, 6.189], [6.956, 3.012, 5.983], [6.589, 1.735, 8.644], [8.534, 3.008, 5.587], [9.867, 3.431, 6.394], [10.318, 1.75, 10.241], [7.671, 7.861, 17.463], [7.341, 9.453, 5.721], [6.046, 7.416, 23.58], [8.438, 9.165, 21.573], [3.238, 0.415, 23.527], [1.814, 8.686, 15.004], [5.717, 2.166, 21.769], [9.855, 0.412, 22.058], [6.045, 0.416, 23.58], [3.189, 9.167, 21.57], [8.87, 5.496, 19.452], [3.18, 9.798, 16.076], [3.378, 5.572, 18.7], [1.712, 6.436, 18.174], [2.989, 0.752, 17.528], [7.19, 9.165, 23.157], [4.03, 4.69, 15.745], [0.396, 2.163, 19.296], [4.604, 7.416, 22.053], [8.37, 1.194, 15.542], [10.339, 9.107, 19.178], [10.07, 5.739, 17.581], [6.654, 3.394, 15.424], [5.717, 5.665, 21.768], [3.188, 2.167, 21.571], [0.796, 0.412, 23.583], [3.188, 5.669, 21.571], [1.68, 4.801, 14.095], [8.486, 3.917, 23.532], [6.236, 2.351, 19.363], [1.942, 5.663, 23.158], [6.046, 3.917, 23.582], [0.466, 9.164, 21.77], [6.186, 0.456, 19.979], [7.191, 5.665, 23.158], [1.941, 2.163, 23.158], [10.113, 3.969, 19.913], [7.19, 2.165, 23.158], [0.796, 3.914, 23.586], [3.237, 3.915, 23.526], [0.329, 7.058, 14.93], [9.809, 7.289, 19.93], [8.438, 2.167, 21.574], [6.049, 5.415, 15.617], [6.372, 8.836, 17.402], [3.238, 7.416, 23.529], [9.854, 7.413, 22.058], [4.605, 3.917, 22.054], [4.666, 1.996, 18.157], [7.258, 4.315, 19.551], [0.378, 9.955, 15.192], [3.648, 3.73, 17.677], [0.466, 5.664, 21.771], [2.362, 7.114, 16.47], [1.748, 4.634, 16.863], [4.973, 7.459, 19.928], [0.465, 2.164, 21.773], [5.541, 5.602, 19.376], [4.772, 3.81, 19.902], [2.217, 2.517, 18.693], [0.798, 7.413, 23.583], [1.943, 9.162, 23.157], [9.854, 3.913, 22.059], [7.896, 6.851, 16.133], [8.487, 7.416, 23.533], [8.487, 0.414, 23.531], [5.601, 4.885, 17.532], [5.512, 9.269, 19.244], [4.605, 0.417, 22.055], [10.234, 1.039, 16.107], [5.716, 9.166, 21.767], [10.029, 0.45, 19.953], [8.438, 5.668, 21.573], [9.993, 2.685, 17.599], [0.144, 3.922, 16.55], [2.558, 5.624, 15.424], [5.116, 9.41, 14.816], [5.488, 5.027, 13.708], [1.512, 8.291, 18.747], [0.205, 3.845, 13.912], [9.645, 4.667, 15.208], [5.39, 8.061, 12.679], [3.217, 2.256, 16.155], [4.467, 2.841, 14.284], [0.823, 0.302, 12.181], [5.781, 1.046, 15.414], [0.519, 2.632, 15.259], [6.997, 9.63, 11.286], [3.843, 9.986, 18.79], [9.592, 6.297, 15.872], [0.882, 0.432, 17.794], [5.275, 7.163, 15.096], [4.579, 6.54, 13.29], [1.182, 6.49, 13.336]]}, "structure_after_r2SCAN": {"cell_angstrom": [10.5, 10.5, 29.0], "elements": "Si Si O O Si O Si O O O O O Si O O O Si O O O O Si O O Si O O O O O Si O O O O O O Si O O Si O O O Si O O O O O O Si O Si O O O Si O Si Si O Si Si Si Si Si O Si O Si O O O O Hf O Hf O O Hf O O Hf Hf Hf O Hf Hf O Hf O O O O O O O O Hf Hf O O O Hf Hf O Hf O O O O O Hf O O Hf Hf O O O Hf O O O O O Hf O O O Hf Hf O O O O Hf Hf Hf O O O O Al Al La O O Al O O O La O O O O O Al O O Al Al", "tags": "11101100101010010100111100111001100011101110011100100000011110100000011022212222111112112111122221212221221222112112221111211121112221221121212111111111111111111111", "positions_angstrom": [[1.843, 9.507, 12.208], [9.986, 5.515, 10.901], [9.747, 7.028, 10.207], [8.092, 8.083, 7.881], [0.22, 2.954, 9.205], [9.324, 8.769, 17.78], [3.524, 4.917, 7.907], [3.116, 3.634, 6.962], [3.071, 6.913, 14.032], [4.098, 6.416, 5.415], [4.187, 3.225, 11.577], [0.769, 2.7, 5.986], [10.288, 1.471, 11.865], [2.774, 8.664, 6.385], [2.64, 6.227, 7.548], [7.635, 1.401, 9.83], [5.498, 5.743, 6.047], [0.241, 4.435, 9.904], [1.29, 6.825, 5.459], [4.812, 10.078, 5.979], [4.96, 8.862, 10.147], [4.408, 4.715, 10.8], [0.287, 5.621, 12.269], [3.762, 0.649, 10.89], [6.309, 0.128, 6.173], [5.06, 5.32, 7.554], [2.962, 9.775, 13.388], [4.05, 5.921, 11.747], [3.462, 4.619, 9.486], [6.863, 2.955, 7.616], [2.055, 2.389, 6.942], [5.196, 2.099, 9.378], [1.138, 8.214, 12.866], [10.346, 6.828, 7.8], [1.585, 2.335, 8.5], [8.13, 5.674, 8.894], [10.624, 2.748, 12.741], [7.449, 0.732, 11.301], [6.063, 1.458, 11.893], [6.619, 6.899, 5.991], [7.225, 1.965, 16.056], [8.746, 1.007, 12.182], [6.861, 7.104, 10.658], [3.594, 10.123, 8.414], [2.75, 7.057, 6.154], [8.459, 5.002, 11.29], [5.982, 4.659, 10.344], [7.734, 6.831, 18.8], [6.418, 1.572, 5.414], [9.166, 7.465, 5.559], [7.431, 1.971, 17.666], [3.431, 10.082, 6.808], [10.021, 4.987, 6.049], [7.791, 7.989, 6.274], [2.642, 0.963, 6.444], [6.151, 4.342, 5.44], [6.517, 0.387, 7.758], [6.102, 8.412, 11.196], [2.366, 9.117, 10.699], [3.648, 9.782, 9.986], [4.794, 1.866, 10.913], [9.66, 3.036, 7.969], [7.299, 5.578, 10.306], [9.029, 7.041, 8.72], [10.364, 6.546, 6.189], [6.956, 3.012, 5.983], [6.589, 1.735, 8.644], [8.534, 3.008, 5.587], [9.867, 3.431, 6.394], [10.332, 1.849, 10.294], [7.975, 7.885, 17.563], [7.341, 9.453, 5.721], [6.633, 7.464, 23.664], [9.025, 9.212, 21.657], [3.825, 0.463, 23.612], [1.932, 8.733, 14.988], [6.304, 2.213, 21.854], [10.442, 0.459, 22.143], [6.632, 0.464, 23.665], [3.776, 9.214, 21.655], [9.224, 5.506, 19.56], [3.314, 9.899, 15.981], [3.637, 5.641, 18.732], [1.96, 6.502, 18.225], [3.214, 0.835, 17.47], [7.777, 9.212, 23.242], [4.254, 4.818, 15.771], [0.714, 2.218, 19.357], [5.191, 7.463, 22.138], [8.61, 1.351, 15.492], [10.671, 9.135, 19.25], [10.315, 5.72, 17.615], [6.82, 3.452, 15.457], [6.304, 5.712, 21.852], [3.775, 2.214, 21.656], [1.383, 0.46, 23.668], [3.775, 5.716, 21.656], [1.852, 4.818, 14.116], [9.073, 3.964, 23.617], [6.478, 2.39, 19.356], [2.528, 5.71, 23.243], [6.632, 3.964, 23.666], [1.053, 9.212, 21.855], [6.227, 0.524, 20.038], [7.778, 5.712, 23.243], [2.528, 2.211, 23.243], [10.568, 4.053, 19.989], [7.777, 2.212, 23.243], [1.383, 3.961, 23.671], [3.824, 3.963, 23.611], [0.501, 7.046, 14.94], [10.308, 7.27, 19.979], [9.025, 2.214, 21.658], [6.256, 5.493, 15.626], [6.667, 8.846, 17.505], [3.825, 7.463, 23.614], [10.441, 7.461, 22.143], [5.192, 3.964, 22.139], [4.907, 2.106, 18.151], [7.616, 4.321, 19.582], [0.486, 9.976, 15.244], [3.891, 3.826, 17.677], [1.053, 5.711, 21.856], [2.526, 7.173, 16.481], [1.987, 4.683, 16.898], [5.346, 7.494, 19.997], [1.052, 2.211, 21.858], [5.879, 5.644, 19.417], [5.146, 3.874, 19.977], [2.491, 2.595, 18.678], [1.385, 7.461, 23.668], [2.53, 9.21, 23.242], [10.441, 3.96, 22.144], [8.137, 6.886, 16.216], [9.074, 7.463, 23.617], [9.074, 0.462, 23.615], [5.884, 5.0, 17.559], [5.691, 9.304, 19.253], [5.192, 0.464, 22.14], [10.412, 1.066, 16.2], [6.303, 9.214, 21.852], [10.48, 0.475, 20.048], [9.025, 5.715, 21.658], [10.194, 2.721, 17.719], [0.36, 3.967, 16.686], [2.733, 5.683, 15.444], [5.252, 9.457, 14.795], [5.668, 5.088, 13.697], [1.84, 8.383, 18.733], [0.437, 3.766, 14.06], [9.865, 4.634, 15.286], [5.48, 8.117, 12.656], [3.499, 2.36, 16.125], [4.697, 2.934, 14.268], [0.803, 0.242, 12.106], [6.013, 1.069, 15.383], [0.794, 2.623, 15.408], [7.163, 9.644, 11.297], [4.088, 9.975, 18.587], [9.8, 6.278, 15.917], [1.157, 0.502, 17.81], [5.513, 7.234, 15.069], [4.726, 6.581, 13.288], [1.33, 6.488, 13.341]]}, "run_times": ["melt and quench of 2 cells with the learned potential PET-MAD, 64 runs (164 atoms): 3,128 to 5,920 s each on 4 vCPUs (AMD EPYC).", "r²SCAN relaxation, 128 runs (164 atoms): 128 to 1,549 s each on 16 vCPUs (AMD EPYC, Intel Xeon).", "HSE06 single point, 4 runs (164 atoms): 584 to 747 s each on 16 vCPUs (Intel Xeon)."]}